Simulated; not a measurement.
{"formula": "Sc3Ni4P4", "space_group": "Immm", "property": "optical response and colour of a metal", "method": {"name": "r²SCAN", "program": "dft", "known_error": "In our tests on 21 metals, its reflectance near 633 nm missed the measured one by 4 percentage points in the median, but by 19 to 28 in copper, TiN and AuAl₂, and in an earlier test by 38 in VN."}, "notes": ["The spectrum is that of independent particles, without local fields or spin–orbit coupling. The free electrons' damping isn't calculated, but taken as 0.1 eV. The transitions between bands are smeared by 0.1 eV, and their lifetimes, which would smooth peaks and dips, are left out.", "A reflectance is a flat surface's at normal incidence, and the colour is that of its mirror reflection in daylight. They and ε are means over polarisations. The film is free-standing and has that mean ε, and the sunlight is AM1.5G. The sphere is far smaller than the wavelength, and a value for a range is a mean over photon energy.", "The lowest plasmon is taken as the first energy at which ε₁ rises through zero with an ε₂ under 2, or under 5 if that zero is sharp. The strongest peak of energy loss can lie far higher. Over 8 eV ε₁ often grazes zero, so the plasmon can be many eV wide, and another zero could have counted. Its energy hasn't been tested against measurement."], "values": {"unscreened_plasma_energy_of_free_electrons_eV": 2.65, "least_unscreened_plasma_energy_over_polarisations_eV": 1.86, "polarisation_of_plasmon_and_onset": "along a", "lowest_plasmon_eV": 19.74, "interband_onset_eV": null, "reflectance_percent": {"450 nm": 46, "550 nm": 49, "633 nm": 50, "650 nm": 49}, "permittivity_at_633_nm": {"ε1": 7.9, "ε2": 20}, "interband_ε2": {"0.5 eV": 23, "0.75 eV": 24, "1 eV": 24, "1.25 eV": 19, "1.5 eV": 22, "2 eV": 21, "3 eV": 13, "5 eV": 9.3}, "colour_CIELAB": {"L*": 75, "a*": 1, "b*": 4, "C*": 4}, "sunlight_absorbed_by_an_opaque_piece_percent": 50, "daylight_through_a_10_nm_film_percent": 24, "width_of_hyperbolic_range_eV": 0.0, "absorption_of_a_small_sphere_in_water_um2_per_um3": {"400 to 700 nm": 14, "700 to 1350 nm": 4.8}, "mean_interband_ε2_from_800_to_2500_nm": 22}, "structure": {"cell": {"a": 3.758, "b": 6.318, "c": 12.347}, "sites": [["Sc", "2a", 0, 0, 0], ["Sc", "4j", 0.5, 0, 0.3746], ["Ni", "8l", 0, 0.3023, 0.3262], ["P", "4h", 0, 0.1983, 0.5], ["P", "4i", 0, 0, 0.2174]], "relaxed_in": "r²SCAN", "starting_structure": "a calculated one from the Alexandria database"}, "ground_state": {"method": "r²SCAN", "program": "dft", "energy_above_hull_meV_per_atom": 8, "magnetic_order": "none"}, "notes_on_the_results": {"notes": ["The free electrons' plasma energy is 2.65 eV (3.2 along a, 2.7 along b and 1.9 along c). The plasmon is given for light polarised along a, where the crystal conducts best. That polarisation's ε₁ first rises through zero at 0.74 eV, but with an ε₂ of 26 that is too damped to count as a plasmon. The lowest zero that is sharp, or has little loss, is the plasmon at 19.74 eV.", "For light polarised along a, the ε₂ of the transitions between bands is already over 1 at 0.3 eV, the lowest energy that is looked at, so no onset is given. A clear window, in which it stays under 1 just above the plasmon, is looked for only where the plasmon lies under 5 eV.", "At 633 nm, depending on the polarisation, it reflects 49% along a, 48% along b and 53% along c, a contrast of 4 points by the unrounded values.", "The absorption of a small sphere of it in water has no strong, clear peak between 0.5 and 5 eV, but rises to 42 μm² per μm³ by 5 eV. The sphere's plasmon needs ε₁ near −3.5 and a small ε₂.", "From 6.09 eV to 7.02 eV, ε₁ is negative for one polarisation and positive for another, and that is the widest of several such stretches. But to count as hyperbolic it has to be larger in size than ε₂ in both, and no such range is 0.05 eV wide. Within that stretch it comes nearest at 6.85 eV, where ε is −0.58 + 8.3i along a, −1.4 + 9.7i along b and 1.2 + 8.9i along c."]}, "run_times": {"this_property": ["r²SCAN single point with independent-particle optics (11 atoms, 432 k-points, 82 empty bands, k·p interpolation between the k-points): 27 min on 4 vCPUs (AMD EPYC)."]}}